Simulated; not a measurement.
{"formula": "BaCoRuO5", "space_group": "P-1", "property": "effective masses", "method": {"name": "r²SCAN+U without spin–orbit coupling or phonons, as the bare bands' conductivity masses, averaged over each edge's carriers at 300 K", "program": "The DFT code and BoltzTraP2 26.3.1", "known_error": "We have no test on magnets, whose masses depend strongly on the functional and the U."}, "notes": ["A carrier's mass is the harmonic mean over directions.", "The distance to the next band is the least at one k-point, among the states within 0.1 eV of the edge.", "A density-of-states mass is that of one band with both spins which would hold as many carriers.", "The moments are held in their order, which a real crystal may have lost at 300 K. Another order, even of nearly the same energy, can halve or double a heavy mass.", "These masses can depend strongly on the U, and with the same U two codes differed by a quarter in one of our tests. Real carriers in such a crystal may hop as small polarons, which are left out.", "Coordinates of k are in the reciprocal axes of the conventional cell.", "The remaining notes are on the crystal's structure and ground state.", "r²SCAN+U can choose the wrong magnetic order, or give one to a crystal that really has none."], "caution": "Some of these results are doubtful; see the notes after them.", "structure": {"cell": {"a": 5.579, "b": 5.865, "c": 7.328, "alpha": 108.47, "beta": 97.26, "gamma": 109.05}, "sites": [["Ba", "2i", 0.3595, 0.693, 0.1911], ["Co", "2i", 0.3062, 0.6635, 0.6937], ["Ru", "1a", 0, 0, 0], ["Ru", "1b", 0, 0, 0.5], ["O", "2i", 0.0324, 0.1399, 0.7898], ["O", "2i", 0.0797, 0.7078, 0.8556], ["O", "2i", 0.2606, 0.8589, 0.5465], ["O", "2i", 0.2667, 0.3303, 0.5436], ["O", "2i", 0.3778, 0.2085, 0.115]], "relaxed_in": "r²SCAN+U (U = 2.3 eV on Co)", "starting_structure": "a calculated one from the Alexandria database"}, "values": {"electron_mass_mₑ": 1.3, "electron_masses_by_direction_mₑ": {"at 13° from c": 0.66, "at 6° from a": 1.2, "at 2° from the normal to the ac plane": 32}, "electron_density_of_states_mass_mₑ": 1.5, "effective_density_of_conduction_states_at_300_K_per_cm3": 4.6e+19, "conduction_bottom_at": "zone-boundary point k = (0, 0.5, 0)", "distance_to_the_next_conduction_band_of_its_spin_eV": 0.14, "distance_to_the_conduction_bottom_of_the_other_spin_eV": 0.29, "hole_mass_mₑ": 1.7, "hole_masses_by_direction_mₑ": {"at 20° from c": 1.1, "at 25° from [011]": 2.1, "at 3° from the normal to the bc plane": 3.1}, "hole_density_of_states_mass_mₑ": 1.1, "effective_density_of_valence_states_at_300_K_per_cm3": 2.9e+19, "valence_top_at": "zone-boundary point k = (0, 0.5, 0)", "distance_to_the_next_valence_band_of_its_spin_eV": 0.37, "distance_to_the_valence_top_of_the_other_spin_eV": 0.73}, "ground_state": {"method": "r²SCAN+U", "program": "dft", "energy_above_hull_meV_per_atom": 61, "magnetic_order": "ferrimagnetic"}, "notes_on_the_results": {"notes": ["The gap of these bands, 0.43 eV, is well under HSE06's, 1.68, but HSE06 can overstate the gaps of such compounds, so either may be the nearer.", "The real crystal may be a metal, without these band edges.", "The remaining notes are on the crystal's structure and ground state.", "The crystal's relaxation began in space group C2/c with 16 atoms in the primitive cell, and didn't keep that symmetry.", "The crystal has moments on Ru, which has no U, and in our tests on such compounds the gap in r²SCAN+U was typically a third of HSE06's.", "The ground state leaves out spin–orbit coupling, which is strong on Ru, and can change or remove the moments, and with them the order and any gap."]}, "run_times": {"this_property": ["r²SCAN+U single point with band energies, 5 runs (16 atoms, 210 k-points, spin-polarised): from 42 s (bands at 141 k-points) to 72 s (bands at 320 k-points) on 16 vCPUs (AMD EPYC), summing to 4.4 min.", "BoltzTraP2, band interpolation and Boltzmann transport (16 atoms, 7 bands, 671 irreducible k-points): 14 s on 4 vCPUs (AMD EPYC).", "Together these used 72 vCPU-minutes."]}}